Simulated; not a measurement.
{"formula": "Ga2Al2GeO8", "space_group": "C2/m", "property": "band gap", "method": {"name": "HSE06, without phonons or spin–orbit coupling, but for the values that name the coupling", "program": "dft", "known_error": "In our tests on crystals other than halides to which it gave 4 to 6 eV, HSE06 missed 14 measured band gaps by 0.4 eV on average, nearly always too narrow, and 28 edges of absorption by as much, either way."}, "notes": ["HSE06's band edges were sought on its k-mesh, at points where the ground state's bands lie at or near their edges, and where its own levels pointed to a narrower gap. So a place that symmetry doesn't fix is usually taken from those bands, and is only rough.", "Coordinates of k are in the reciprocal axes of the conventional cell."], "caution": "The crystal's structure or ground state is in some doubt; see the notes after the results.", "structure": {"cell": {"a": 12.064, "b": 2.965, "c": 9.266, "beta": 124.79}, "sites": [["Ga", "4i", 0.237, 0, 0.6386], ["Al", "4i", 0.4648, 0, 0.285], ["Ge", "2a", 0, 0, 0], ["O", "4i", 0.1021, 0, 0.6945], ["O", "4i", 0.1658, 0, 0.2123], ["O", "4i", 0.3583, 0, 0.5413], ["O", "4i", 0.4462, 0, 0.0819]], "relaxed_in": "r²SCAN", "starting_structure": "a calculated one from the Open Quantum Materials Database"}, "values": {"band_gap_eV": 5.12, "gap_type": "indirect, but nearly direct", "valence_top_at": "near k = (0.56, 0, −0.31)", "conduction_bottom_at": "Γ", "least_direct_gap_eV": 5.14, "least_direct_gap_at": "Γ", "band_gap_with_spin_orbit_eV": 5.13}, "ground_state": {"method": "r²SCAN", "program": "dft", "energy_above_hull_meV_per_atom": 23, "band_gap_eV": 3.94, "magnetic_order": "none"}, "notes_on_the_results": {"notes": ["At their nearest, the two edges' k-points lie 0.29 Å⁻¹ apart.", "The gap with spin–orbit coupling is HSE06's, plus the 0.01 eV that the coupling adds to the gap in r²SCAN on this structure.", "The remaining notes are on the crystal's structure and ground state.", "Another structure of this formula, one from OQMD in space group C2/m too but with its atoms arranged differently, lies 18 meV per atom below the crystal."]}, "run_times": {"this_property": ["HSE06 single point with band energies (13 atoms, 48 k-points, bands at 3 k-points): 13 s on 16 vCPUs (AMD EPYC).", "r²SCAN+SOC single point with band energies (13 atoms, 81 k-points, with a search for the band edges over many further k-points): 9 s on 16 vCPUs (AMD EPYC).", "Together these used 5.9 vCPU-minutes.", "Of these, the runs added for a study of the band edges with spin–orbit coupling (methods run: r²SCAN+SOC) used 2.4 vCPU-minutes.", "A calculation may also rest on runs that weren't added for it."]}}